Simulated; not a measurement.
{"step": "Ru(CH3NC(CH2)NCH3)(Me-amd)* → Ru(Me-amd)* + CH3NC(CH2)NCH3*", "abbreviations": {"Me-amd": "N,N'-dimethylacetamidinate, C4H9N2"}, "face": "Ru(10-11)", "about": "Part of a network of reactions for the thermal atomic layer deposition of Ru on itself. The slab was cut from the crystal at rev-vdW-DF2's lattice (a = 2.711, c = 4.276 Å), and is 6.5 Å thick, with its lowest 50% of atoms held. In rev-vdW-DF2 its surface energy is 10% above that of the lowest face that was tried, (0001). In rev-vdW-DF2's tests of this slab with Cl, CO and an adatom, a finer k-mesh than the energies' moved an energy of adsorption by up to 0.02 eV (1.0%), a wider cell (where the site was the same) by 0.008 eV (0.4%), and more held layers by 0.09 eV (4.8%), where the percentages are of those energies' mean size.", "method": "Plane-wave PAW DFT in our DFT code. rev-vdW-DF2 made the structures and vibrations, from starts that learned potentials proposed, and r²SCAN+rVV10, optB88-vdW and RPBE are single points on those structures. optB88-vdW is close kin to rev-vdW-DF2, so their agreement shows little, and RPBE has no dispersion, so it binds large fragments too weakly. A star marks what is adsorbed. Each fragment is alone in its cell on a clean face, where a film that grows is crowded and rough. Energies are electronic, with no zero-point energy unless they say so. The slab is Ru96, with its lowest 48 atoms held, in a cell of 1.59 nm² by 22.5 Å, with a dipole correction. Its k-mesh is 2×2 shifted for structures and 2×2 shifted for energies, which are extrapolated from a Gaussian smearing of 0.2 eV. Each energy had a search for lower electronic states. rev-vdW-DF2's also tested for a magnet, and the other methods have spin only where it found one. Wavenumbers are with the slab held still, so by the reduced mass the stretch of a bond to one of its atoms is too low, by up to about half where that atom is much the lighter. Reactants and products are each at their lowest found, and apart, from runs that aren't among those timed here. Atoms count as bonded within 1.22 times the sum of their covalent radii plus 0.1 Å, and hollows of different stacking aren't told apart.", "search": "The learned potential PET-MAD began 32 scans, and refined the lowest. Another learned potential climbed from 32 copies of the lowest tops. DFT tried 2 of the lowest paths, and a lower one may exist. Moves between sites and conformers are taken to be faster than the step. One calculator jumped between all these structures, which is the likely cause of any warning on its trajectory's energy.", "known_errors": ["Against 15 barriers of small molecules on Ru, Rh, Ir and NiAl, derived from measurements (three are those of functionals that match molecular beams, one of them RPBE), the mean absolute error was 0.41 eV (46% of the mean size) in rev-vdW-DF2, 0.50 (55%) in r²SCAN+rVV10, 0.35 (39%) in optB88-vdW and 0.16 (18%) in RPBE. On average rev-vdW-DF2 put the 7 from the gas 0.56 eV (77%) too low, the 5 splittings on the surface 0.29 eV (31%) too low and the 3 recombinations 0.28 eV (22%) too high. In rev-vdW-DF2, 29 differences between them of over 0.2 eV (0.87 on average) were 58% off, and 86% had the right sign. So rev-vdW-DF2 missed our pass mark (0.2 eV and 25%, with differences under 50% off and 85% right in sign). RPBE met it. Trends between faces are barely tested. No measured case had a halogen, a precursor or a large ligand, or was on Mo or a silicide.", "In all 26 whole reactions that were checked against tabulated enthalpies (of metal halides, carbonyls and RuO₄), all four methods put the way from the gaseous precursor to the film too far uphill, by a mean 1.6 to 1.9 eV a molecule (47% to 57% of the mean size). Their spread doesn't show this error, and how it's shared among the steps is unknown.", "A random 162 steps were searched again on PET-MAD alone, about three times as hard and from another seed. In rev-vdW-DF2 its top was over 0.1 eV lower (about 14% of a typical barrier) in 24, and that much higher in 11. Only 10 of the lower ones were converged saddles that lead to the products, and those were at most 0.5 eV lower.", "As a test of the program alone, VASP made r²SCAN+rVV10 single points on the same structures for 1099 steps of smaller fragments without spin. Its barriers differed from our DFT code's by a mean 0.004 eV (0.6% of their mean size), and by at most 0.03."], "outcome": "In DFT a rough band between a minimum of the reactants and one of the products showed no saddle above both, so the top is the highest minimum on it.", "top_above_the_reactants_eV": {"rev-vdW-DF2": 1.85, "r²SCAN+rVV10": 1.86, "optB88-vdW": 1.89, "RPBE": 1.9, "range": "0.05 eV, 3% of their mean size (0.04 eV without RPBE)"}, "reaction_energy_eV": {"rev-vdW-DF2": 0.32, "r²SCAN+rVV10": 0.3, "optB88-vdW": 0.34, "RPBE": 0.27, "range": "0.07 eV, 23% of their mean size (0.04 eV without RPBE)", "signs": "agree"}, "rates": {"about": "By transition-state theory, at kT/h over the highest in free energy of the top and the two sides, with no tunnelling, diffusion or count of equivalent paths. Where two fragments meet, a constant is per site, and is to be multiplied by both coverages. The adsorbate's atoms vibrate harmonically on a rigid slab, with imaginary modes and those under 50 cm⁻¹ raised to that, which understates the entropy of what is loosely bound.", "°C": [200, 300, 400], "forward": {"rev-vdW-DF2_zero_point_change_to_the_top_eV": -0.13, "rev-vdW-DF2_prefactor_over_the_top_at_300_°C_per_s": "1.7e+14", "log10_rate_constant_per_s": {"rev-vdW-DF2": [-4.2, -0.9, 1.5], "r²SCAN+rVV10": [-4.4, -1.0, 1.4], "optB88-vdW": [-4.7, -1.3, 1.2], "RPBE": [-4.8, -1.4, 1.1], "range": [0.6, 0.5, 0.4], "range_without_RPBE": [0.5, 0.4, 0.3]}}, "backward": {"rev-vdW-DF2_zero_point_change_to_the_top_eV": -0.07, "rev-vdW-DF2_prefactor_over_the_top_at_300_°C_per_s": "2.4e+13", "log10_rate_constant_per_s": {"rev-vdW-DF2": [-2.2, 0.6, 2.6], "r²SCAN+rVV10": [-2.6, 0.3, 2.3], "optB88-vdW": [-2.4, 0.4, 2.4], "RPBE": [-3.4, -0.4, 1.8], "range": [1.2, 1.0, 0.8], "range_without_RPBE": [0.4, 0.3, 0.3]}}}, "in_rev-vdW-DF2": {"apart": {"Ru(CH3NC(CH2)NCH3)(Me-amd)*": "Ru to 4 Ru; C to 1 Ru (×3); N to 1 Ru (×4)", "Ru(Me-amd)*": "Ru to 4 Ru; N to 1 Ru; C to 1 Ru; N to 2 Ru", "CH3NC(CH2)NCH3*": "C to 1 Ru (×2); N to 2 Ru (×2)"}, "along_the_path": {"before": {"eV_against_the_top_on_the_structures_mesh": -1.75, "parting_Ru1–N11_Å": 2.09, "bonded": "Ru to 4 Ru; C to 1 Ru (×3); N to 1 Ru (×4)"}, "top": {"eV_against_the_top_on_the_structures_mesh": 0.0, "parting_Ru1–N11_Å": 3.15, "bonded": "Ru to 4 Ru; C to 2 Ru; C to 1 Ru (×2); N to 2 Ru; N to 1 Ru (×3)"}, "after": {"eV_against_the_top_on_the_structures_mesh": 0.0, "parting_Ru1–N11_Å": 3.15, "bonded": "Ru to 4 Ru; C to 2 Ru; C to 1 Ru (×2); N to 2 Ru; N to 1 Ru (×3)"}}, "at_the_top": {"bonds_to_the_slab_Å": {"Ru1–Ru(s)": [2.35, 2.48, 2.62, 2.69], "C2–Ru(s)": [2.27, 2.4], "C5–Ru(s)": [2.16], "N6–Ru(s)": [2.06, 2.14], "N11–Ru(s)": [2.13], "N20–Ru(s)": [2.09], "C21–Ru(s)": [2.16], "N26–Ru(s)": [2.07]}, "own_bonds_Å": {"C2–C5": 1.49, "C5–N6": 1.44, "N6–C7": 1.47, "C5–N11": 1.37, "N11–C12": 1.46, "Ru1–N20": 2.13, "C16–N20": 1.46, "N20–C21": 1.46, "C21–C22": 1.51, "Ru1–N26": 2.21, "C21–N26": 1.46, "N26–C27": 1.46}, "bader_charge_e": -1.19, "bader_charges_e": {"Ru1": 0.35, "C2": -0.26, "C5": 0.63, "N6": -0.98, "C7": 0.32, "N11": -1.0, "C12": 0.32, "C16": 0.32, "N20": -0.96, "C21": 0.46, "C22": 0.01, "N26": -0.97, "C27": 0.32}, "work_function_eV": {"clean": 5.2, "with_it": 3.94}, "d_band_centre_of_the_bonded_atoms_when_clean_eV": -1.38, "largest_move_of_a_slab_atom_Å": 0.23, "wavenumbers_cm-1": "81 85 106 111 125 130 133 140 158 172 185 214 221 223 239 241 247 269 275 304 305 311 330 331 350 356 357 375 423 487 530 539 564 591 633 719 737 824 895 986 993 1002 1018 1047 1058 1059 1061 1074 1078 1090 1099 1116 1118 1144 1178 1200 1277 1327 1344 1375 1375 1378 1380 1397 1401 1404 1407 1410 1418 1420 1428 1431 1437 2646 2817 2825 2853 2886 2891 2919 2926 2927 2932 2956 2959 2984 3002 3005 3016 3034", "structure_Å": "Ru1 0.00 0.00 1.50; C2 -3.11 4.36 1.72; H3 -2.61 5.32 2.03; H4 -3.96 4.22 2.42; C5 -2.15 3.22 1.65; N6 -0.74 3.46 1.50; C7 -0.06 3.93 2.72; H8 -0.52 4.86 3.09; H9 -0.12 3.15 3.50; H10 1.00 4.13 2.49; N11 -2.47 1.91 1.91; C12 -3.66 1.57 2.69; H13 -3.48 1.83 3.75; H14 -4.58 2.09 2.34; H15 -3.84 0.49 2.61; C16 0.24 -2.97 2.78; H17 0.72 -3.96 2.61; H18 -0.84 -3.08 2.59; H19 0.39 -2.69 3.84; N20 0.77 -1.95 1.88; C21 2.19 -1.61 1.98; C22 2.99 -2.22 3.11; H23 2.96 -3.32 3.05; H24 4.04 -1.92 3.04; H25 2.60 -1.92 4.10; N26 2.18 -0.16 1.86; C27 2.98 0.63 2.79; H28 2.67 0.43 3.84; H29 4.06 0.41 2.70; H30 2.83 1.70 2.57; Ru(s) 2.09 0.24 -0.16; Ru(s) 0.34 -1.99 -0.16; Ru(s) 0.10 2.06 0.13; Ru(s) -1.81 -0.33 0.04; Ru(s) -4.60 3.97 0.06; Ru(s) -2.84 6.05 0.04; Ru(s) -2.59 2.18 -0.19; Ru(s) -0.77 4.41 -0.32; Ru(s) 2.96 -2.29 0.08"}}, "notes": ["Whatever has over nine atoms other than H is in a wider cell than the rest. Each energy is taken against its own cell's clean slab.", "Another path has a saddle in rev-vdW-DF2, at +0.54 eV from this top."], "run_times": ["a search for a fragment's poses with the learned potential PET-MAD (126 atoms): 1,437 s on 16 vCPUs (Intel Xeon).", "a search for a step's saddles with the learned potential PET-MAD (126 atoms): 2,524 s on 16 vCPUs (AMD EPYC).", "rev-vdW-DF2 search for a saddle and its ends in our DFT code, with the learned potential PET-MAD choosing the steps (126 atoms): 5,855 s on 16 vCPUs (AMD EPYC).", "rev-vdW-DF2 relaxation of a slab in our DFT code (96 atoms): 107 s on 16 vCPUs (Intel Xeon).", "rev-vdW-DF2 single point on a slab in our DFT code, with a search for lower electronic states, 3 runs (96 to 126 atoms): 80 to 923 s each on 16 vCPUs (Intel Xeon).", "r²SCAN+rVV10 single point on a slab in our DFT code, with a search for lower electronic states, 2 runs (96 to 126 atoms): 357 to 520 s each on 16 vCPUs (Intel Xeon).", "optB88-vdW single point on a slab in our DFT code, with a search for lower electronic states, 2 runs (96 to 126 atoms): 49 to 97 s each on 16 vCPUs (AMD EPYC, Intel Xeon).", "RPBE single point on a slab in our DFT code, with a search for lower electronic states, 2 runs (96 to 126 atoms): 49 to 99 s each on 16 vCPUs (AMD EPYC, Intel Xeon).", "searches for saddles and their ends with a learned potential, and not DFT (126 atoms): 29 s on one shared H100.", "rev-vdW-DF2 force constants of an adsorbate by finite differences in our DFT code, 5 runs (126 atoms): 1,235 to 3,547 s each on 16 vCPUs (AMD EPYC, Intel Xeon)."]}